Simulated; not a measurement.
{"formula": "La2Pd3AlSi4", "space_group": "P-4m2", "property": "relaxed structure and formation energy", "method": {"name": "r²SCAN", "program": "dft", "known_error": "On alloys and other crystals with few anions or none in our tests, it missed measured formation enthalpies by 0.05 eV per atom and volumes by 1.5% on average. Its competing phases and elements may have used any of our builds. Put on one zero, their energies agreed within 0.13 meV per atom in nine of ten, but about one magnetic run in fifty ended in another state."}, "notes": ["A learned potential took the relaxation's first steps, and DFT finished it. No distortion of lower symmetry was looked for, except any that an order of spins or orbitals brings, so the crystal may be unstable against one.", "The hull is built from a list of measured and predicted phases of these elements, in the same method. Most of those were relaxed by a learned potential and then loosely by DFT, which in a few left the potential's cell as it was.", "In our tests the cohesive energies of 22 transition metals missed by 0.4 eV per atom on average, and a compound carries its elements' errors in proportion.", "The states at the Fermi level are averaged over about 0.1 eV.", "A label such as Pd1 counts that element's sites, in the structure's order.", "The formation energy is relative to double hcp La, fcc Pd (ferromagnetic in r²SCAN, unlike the real metal; the moments lower that metal by about 10 meV per Pd atom), fcc Al and diamond Si.", "Our list of phases has no other structure of this formula, so none was compared."], "structure": {"cell": {"a": 4.23, "c": 10.333}, "sites": [["La", "2g", 0, 0.5, 0.2573], ["Pd", "1a", 0, 0, 0], ["Pd", "2g", 0, 0.5, 0.6186], ["Al", "1b", 0.5, 0.5, 0], ["Si", "1c", 0.5, 0.5, 0.5], ["Si", "1d", 0, 0, 0.5], ["Si", "2g", 0, 0.5, 0.859]], "relaxed_in": "r²SCAN", "before_relaxation": {"source": "a calculated one from the Alexandria database", "space_group": "P-4m2", "cell": {"a": 4.238, "c": 10.383}, "sites": [["La", "2g", 0, 0.5, 0.257], ["Pd", "1a", 0, 0, 0], ["Pd", "2g", 0, 0.5, 0.6207], ["Al", "1b", 0.5, 0.5, 0], ["Si", "1c", 0.5, 0.5, 0.5], ["Si", "1d", 0, 0, 0.5], ["Si", "2g", 0, 0.5, 0.8587]]}}, "values": {"formation_energy_eV_per_atom": -0.881, "energy_above_hull_meV_per_atom": 36, "cohesive_energy_eV_per_atom": 5.12, "band_gap_eV": 0.0, "states_at_fermi_level_per_eV_per_atom": 0.35, "unenhanced_sommerfeld_coefficient_mJ_per_K2_per_mol_of_atoms": 0.82, "density_g_per_cm3": 6.61, "volume_Å3_per_atom": 18.49, "magnetic_order": "none", "dimensions_of_bonding": 3, "is_polar": false, "nearest_neighbours_Å": {"Pd–Si": 2.44, "Al–Si": 2.57, "La–Si": 3.22}, "neighbours": {"La": "8 Si (4 at 3.22 and 4 at 3.28 Å), 6 Pd (4 at 3.25 and 2 at 3.40 Å) and 2 Al at 3.40 Å", "Pd1": "4 Si at 2.57 Å, 4 Al at 2.99 Å and 4 La at 3.40 Å", "Pd2": "5 Si (4 at 2.44 and 1 at 2.48 Å) and 4 La at 3.25 Å", "Al": "4 Si at 2.57 Å, 4 Pd at 2.99 Å and 4 La at 3.40 Å", "Si1 and Si2": "4 Pd at 2.44 Å, 4 Si at 2.99 Å and 4 La at 3.28 Å", "Si3": "3 Pd (1 at 2.48 and 2 at 2.57 Å), 2 Al at 2.57 Å and 4 La at 3.22 Å"}, "shortest_distances_of_other_pairs_Å": {"Pd–Pd": 3.87}, "lowest_mixture_of_other_formulas": [{"formula": "La2Pd3Si5", "space_group": "Ibam", "share_of_atoms": 0.5, "formation_energy_eV_per_atom": -0.872, "structure_is_by_analogy": true}, {"formula": "La2PdSi3", "space_group": "P6/mmm", "share_of_atoms": 0.3, "formation_energy_eV_per_atom": -0.984, "structure_is_by_analogy": true}, {"formula": "PdAl", "space_group": "P2_13", "share_of_atoms": 0.2, "formation_energy_eV_per_atom": -0.926, "structure_is_from": "the Materials Project"}], "energy_above_that_mixture_meV_per_atom": 36}, "notes_on_the_results": {"notes": ["No lower state came from starting with parallel or opposed spins."]}, "run_times": {"relaxation_and_ground_state": ["The learned potential PET-MAD, first guess at the structure, which DFT may not use (10 atoms): 16 s on 4 vCPUs (AMD EPYC).", "r²SCAN single point, 8 runs (10 atoms): from 10 s (196 k-points, light settings) to 23 s (196 k-points, spin-polarised, light settings) on 4 vCPUs (AMD EPYC), summing to 2.4 min.", "r²SCAN single point, 4 runs (20 atoms, spin-polarised, light settings): from 15 s (98 k-points) to 21 s (108 k-points) on 16 vCPUs (AMD EPYC), summing to 72 s.", "r²SCAN relaxation (10 atoms, 196 k-points, 5 steps): 23 s on 4 vCPUs (AMD EPYC).", "r²SCAN single point with band energies (10 atoms, 256 k-points, bands at 126 k-points): 13 s on 16 vCPUs (AMD EPYC).", "Together these used 35 vCPU-minutes."]}}